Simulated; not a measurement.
{"formula": "Rb4CuAgP2", "space_group": "C2/m", "property": "electric field gradients and quadrupole couplings", "method": {"name": "r²SCAN+rVV10", "program": "dft", "known_error": "In our tests on 74 crystals, 83 quadrupole couplings of various elements lay typically 10% from the measured ones, and within 25% four times in five, though small ones can be far off."}, "notes": ["The gradients are for atoms at rest. Vzz is the tensor's principal value of largest size. A coupling is the size of eQVzz/h, for the isotope's tabulated quadrupole moment Q (Stone, IAEA, INDC(NDS)-0833, 2021).", "The remaining notes are on the crystal's structure and ground state.", "The gap in r²SCAN+rVV10 is typically 20 to 30% too narrow, by our tests."], "structure": {"cell": {"a": 7.68, "b": 10.266, "c": 5.963, "beta": 91.67}, "sites": [["Rb", "8j", 0.1414, 0.3307, 0.2506], ["Cu", "2a", 0, 0, 0], ["Ag", "2c", 0, 0, 0.5], ["P", "4i", 0.2332, 0, 0.2317]], "relaxed_in": "r²SCAN+rVV10", "starting_structure": "a calculated one from the Open Quantum Materials Database"}, "values": {"sites": {"Rb": {"Vzz_1e21_V_per_m2": -3.52, "asymmetry": 0.36, "isotope": "87Rb", "quadrupole_coupling_size_MHz": 11.4, "highest_NQR_line_MHz": 5.8}, "Cu": {"Vzz_1e21_V_per_m2": -9.86, "asymmetry": 0.01, "Vzz_axis": "towards a neighbouring P", "isotope": "63Cu", "quadrupole_coupling_size_MHz": 52.5, "highest_NQR_line_MHz": 26.2}, "Ag": {"Vzz_1e21_V_per_m2": -23.9, "asymmetry": 0.07}, "P": {"Vzz_1e21_V_per_m2": 2.38, "asymmetry": 0.08}}}, "ground_state": {"method": "r²SCAN+rVV10", "program": "dft", "energy_above_hull_meV_per_atom": 1, "magnetic_order": "none"}, "notes_on_the_results": {"notes": ["By Löwdin's projections, Cu's d orbitals hold 9.79 electrons, and dxy + dx²−y² − (dxz + dyz)/2 − dz² is +0.15, with z along the axis of Vzz. These counts move charge from anions to cations, so they compare only between sites with like neighbours, and to about 0.03 electron. A positive imbalance makes Vzz more positive, but uneven p orbitals, which aren't counted, often outweigh it."]}, "run_times": {"this_property": ["r²SCAN+rVV10 single point with electric field gradients (8 atoms, 160 k-points): 28 s on 4 vCPUs (Intel Xeon).", "r²SCAN+rVV10 single point (8 atoms, 160 k-points): 34 s on 4 vCPUs (Intel Xeon).", "Together these used 4.1 vCPU-minutes."]}}